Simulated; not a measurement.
{"material": "amorphous Ta₁O₂.₁₄N₀.₂₄ on monolayer WSe₂", "family": "amorphous insulators on monolayer channels", "design": {"channel": "WSe2", "host": "Ta", "guest": null, "share": 0.4, "nitrogen": 0.1}, "what": "one periodic stack of amorphous Ta₁O₂.₁₄N₀.₂₄ and monolayer WSe₂, with two interfaces", "formula": "Ta35W12H8N9O78Se24", "method": "A stack is periodic, with one perfect trigonal prismatic sheet of 12 formula units between the two faces of a film of the insulator. The film was melted and quenched alone by the learned potential PET-MAD, with every mass set to 25 u, and four hydrogens on each face, which extra anions balance (two H₂O in an oxide). Restraints kept it within 21 Å, the anions apart, and each hydrogen on an anion near its face. That potential, with D3's dispersion, laid the sheet on the film and set the stack's height. Then r²SCAN+rVV10 relaxed its atoms for up to about eight steps at Γ, and r²SCAN at one other k-point lined up the sheet and the film's middle by the potentials at their atoms. The insulator's edges are medians over 6 cells of the glass alone, which PET-MAD quenched and r²SCAN relaxed. They are from PBE0 with 1/ε∞ of exact exchange, in one snapshot of PET-MAD's zero-point and 300 K vibrations. The sheet is cut from the 2H crystal, as r²SCAN+rVV10 relaxes that. Its edges are the free sheet's in HSE06, each moved as spin–orbit coupling moves r²SCAN's. The code is our DFT code, but for the crystal, the spin–orbit shifts and the glass's ε∞, which are VASP's.", "check_against_measurements": {"summary": "This method failed its check, against 20 barriers for holes by photoemission on MoS₂ and WS₂ of one or more layers. A change of insulator was 1.31 eV off (root mean square), where 0.5 was allowed and predicting no change gives 1.28. The values were 1.0 eV off, and the worst, one each of TiO₂ and ZnO, 2.5 eV. Three changes of channel on silica were 0.95 eV off, against 0.57. Six conduction edges by internal photoemission were from 0.4 eV too low to 1.4 eV too high. These figures are from before hydrogen was tethered to the anions in the melt. The channel's gap, which the barrier for electrons subtracts, is unchecked, as are the density, the permittivity and the bonds.", "properties": {}}, "caveats": ["The barriers rest on the dipoles of the film's faces, which the potential and the assumed amount of hydrogen set, and the standard errors leave that out. The potential feels no long-range field, and nothing keeps a film unpolarised. So a stack's barriers are for the film's middle, between faces whose own can differ by 2 eV. An insulator that is grown on a sheet may meet it quite differently, and its screening of the sheet's gap isn't included.", "A stack has a gap if r²SCAN gives it over 0.3 eV at its one k-point. The others are averaged in, and the mean is unsound if they are the majority.", "By our own rule, a cell is partly crystallised if its cations' strongest Bragg peak is over half a perfect crystal's. Glassy ones have 0.15 to 0.4 of it, and some lie between.", "The hybrid's gaps of these glasses can miss those of real films by about 2 eV either way. Silica's is 9.9 eV against a measured 8.9 (Afanas'ev and Stesmans, 2000).", "The quick quench leaves defects in some films, such as molecules of water, or silicon with under four anions."], "this_stack": {"electron_barrier_ev": 0.105, "hole_barrier_ev": 2.912, "r2scan_gap_at_one_k_point_ev": 1.535}, "mean_of_all_stacks": {"electron_barrier_ev": 0.1, "hole_barrier_ev": 2.92, "percent_with_a_gap": 93.75}, "partly_crystallised": false, "strongest_bragg_peak_of_the_cations": 0.193, "closest_pair_across_without_hydrogen": {"atoms": "Se–N", "angstrom": 2.96}, "hydrogens_on_no_anion": 0, "oxygens_with_two_or_more_hydrogens": 1, "quench_ps": 13.8, "structure_from_learned_potential": {"lattice_angstrom": [[11.424, 0.0, 0.0], [-5.712, 9.894, 0.0], [0.0, 0.0, 26.688]], "sites_fractional": [["W", 0.1627, 0.6827, 0.061], ["Se", 0.8297, 0.3495, 0.9984], ["Se", 0.8298, 0.3499, 0.1232], ["W", 0.3312, 0.0165, 0.0602], ["Se", 0.9962, 0.6821, 0.9982], ["Se", 0.9956, 0.6831, 0.1227], ["W", 0.1628, 0.1844, 0.0603], ["Se", 0.8278, 0.8491, 0.999], ["Se", 0.8301, 0.8502, 0.1236], ["W", 0.3296, 0.5167, 0.0612], ["Se", 0.9958, 0.1826, 0.9983], ["Se", 0.9971, 0.1836, 0.1232], ["W", 0.4969, 0.8519, 0.0625], ["Se", 0.1637, 0.5162, 0.9986], ["Se", 0.1626, 0.5162, 0.1234], ["W", 0.4966, 0.3499, 0.0606], ["Se", 0.163, 0.0164, 0.9982], ["Se", 0.162, 0.0154, 0.1209], ["W", 0.6632, 0.6836, 0.0618], ["Se", 0.3302, 0.3508, 0.9985], ["Se", 0.3299, 0.3496, 0.1229], ["W", 0.8296, 0.0168, 0.0613], ["Se", 0.4975, 0.6868, 0.0011], ["Se", 0.4958, 0.6829, 0.124], ["W", 0.6633, 0.1833, 0.0609], ["Se", 0.3302, 0.8489, 0.999], ["Se", 0.3285, 0.8502, 0.1236], ["W", 0.8293, 0.516, 0.0608], ["Se", 0.4972, 0.1837, 0.9981], ["Se", 0.4967, 0.1833, 0.1226], ["W", 0.9944, 0.8481, 0.0601], ["Se", 0.6626, 0.5174, 0.9988], ["Se", 0.6627, 0.5157, 0.1233], ["W", 0.9961, 0.3493, 0.0609], ["Se", 0.6626, 0.0161, 0.9992], ["Se", 0.6643, 0.0183, 0.1239], ["N", 0.4416, 0.0579, 0.5986], ["N", 0.4323, 0.5003, 0.4836], ["O", 0.3911, 0.6367, 0.5678], ["Ta", 0.2733, 0.7407, 0.4545], ["O", 0.1447, 0.9905, 0.5981], ["N", 0.3017, 0.8926, 0.4998], ["O", 0.8388, 0.8382, 0.7809], ["O", 0.579, 0.1651, 0.6937], ["O", 0.3457, 0.2171, 0.649], ["O", 0.4213, 0.8692, 0.877], ["O", 0.1365, 0.2173, 0.4682], ["O", 0.3517, 0.3921, 0.7998], ["Ta", 0.6807, 0.0859, 0.7194], ["O", 0.1707, 0.8771, 0.2379], ["O", 0.2472, 0.6379, 0.7472], ["O", 0.5651, 0.0786, 0.4823], ["Ta", 0.7934, 0.8499, 0.8496], ["O", 0.989, 0.5752, 0.2421], ["O", 0.5984, 0.491, 0.3872], ["O", 0.8256, 0.0388, 0.8397], ["O", 0.4771, 0.1779, 0.7924], ["Ta", 0.5253, 0.9999, 0.3586], ["Ta", 0.6874, 0.9471, 0.2792], ["Ta", 0.0457, 0.7718, 0.6485], ["O", 0.1194, 0.7464, 0.425], ["O", 0.7973, 0.0057, 0.7264], ["O", 0.2968, 0.1472, 0.2254], ["Ta", 0.6257, 0.9513, 0.4903], ["O", 0.6576, 0.0884, 0.3055], ["O", 0.6758, 0.0153, 0.5575], ["Ta", 0.3947, 0.6857, 0.879], ["O", 0.1758, 0.7714, 0.5884], ["O", 0.3795, 0.9045, 0.4087], ["O", 0.0005, 0.6227, 0.6794], ["Ta", 0.2894, 0.076, 0.2903], ["O", 0.4571, 0.8009, 0.4833], ["O", 0.7831, 0.1437, 0.6529], ["Ta", 0.7895, 0.9173, 0.4002], ["Ta", 0.3305, 0.8111, 0.7136], ["N", 0.2106, 0.5652, 0.8557], ["Ta", 0.7788, 0.1709, 0.8286], ["O", 0.3538, 0.5164, 0.2373], ["O", 0.4747, 0.3398, 0.8681], ["O", 0.9412, 0.9006, 0.8848], ["O", 0.2324, 0.0222, 0.4177], ["Ta", 0.4725, 0.3158, 0.386], ["O", 0.6521, 0.6816, 0.7087], ["O", 0.2281, 0.8743, 0.6811], ["Ta", 0.0873, 0.8709, 0.3868], ["O", 0.33, 0.6278, 0.4151], ["N", 0.4376, 0.5547, 0.9081], ["O", 0.3969, 0.2433, 0.32], ["O", 0.261, 0.6758, 0.2826], ["O", 0.2929, 0.6804, 0.6539], ["O", 0.341, 0.364, 0.4024], ["Ta", 0.8109, 0.8544, 0.7118], ["O", 0.1303, 0.9936, 0.327], ["Ta", 0.5073, 0.5191, 0.852], ["N", 0.5918, 0.56, 0.6028], ["Ta", 0.3494, 0.2008, 0.8248], ["Ta", 0.7449, 0.5299, 0.5711], ["O", 0.46, 0.2679, 0.4579], ["O", 0.5889, 0.4016, 0.6872], ["Ta", 0.319, 0.3016, 0.4933], ["O", 0.8925, 0.6825, 0.5989], ["O", 0.6444, 0.3457, 0.5952], ["O", 0.1173, 0.2111, 0.6728], ["O", 0.2342, 0.1507, 0.7625], ["O", 0.3193, 0.0468, 0.862], ["Ta", 0.9943, 0.4301, 0.5199], ["O", 0.634, 0.7449, 0.4168], ["O", 0.8034, 0.2363, 0.7613], ["Ta", 0.2363, 0.6365, 0.5897], ["N", 0.2745, 0.3028, 0.5608], ["O", 0.9265, 0.1189, 0.3922], ["O", 0.607, 0.0205, 0.7876], ["Ta", 0.5418, 0.5239, 0.6721], ["Ta", 0.4541, 0.0093, 0.8309], ["O", 0.3778, 0.9852, 0.3084], ["Ta", 0.4617, 0.5742, 0.4088], ["O", 0.4592, 0.5859, 0.336], ["O", 0.929, 0.8668, 0.4079], ["Ta", 0.4248, 0.6666, 0.2807], ["O", 0.8281, 0.058, 0.2337], ["O", 0.5159, 0.9068, 0.7003], ["O", 0.9911, 0.111, 0.5874], ["O", 0.1687, 0.6059, 0.507], ["O", 0.5144, 0.1578, 0.3892], ["Ta", 0.1173, 0.7092, 0.2749], ["O", 0.967, 0.862, 0.6863], ["O", 0.1233, 0.3431, 0.7652], ["Ta", 0.5417, 0.6207, 0.5391], ["Ta", 0.2596, 0.525, 0.7942], ["O", 0.0839, 0.4619, 0.5855], ["O", 0.0092, 0.3819, 0.4491], ["Ta", 0.2834, 0.9672, 0.5626], ["O", 0.6931, 0.6513, 0.8538], ["O", 0.8203, 0.0077, 0.472], ["O", 0.0443, 0.7356, 0.3334], ["O", 0.6337, 0.8335, 0.8915], ["O", 0.6863, 0.5736, 0.5145], ["O", 0.9159, 0.2399, 0.5238], ["O", 0.3451, 0.8946, 0.7771], ["O", 0.3094, 0.1137, 0.5151], ["O", 0.9228, 0.3204, 0.8601], ["O", 0.6286, 0.1391, 0.8677], ["O", 0.3626, 0.4521, 0.6973], ["O", 0.774, 0.9012, 0.3298], ["Ta", 0.397, 0.0612, 0.4578], ["N", 0.5726, 0.7947, 0.241], ["Ta", 0.5116, 0.2157, 0.6395], ["O", 0.1522, 0.1461, 0.8634], ["Ta", 0.97, 0.1994, 0.4558], ["O", 0.5029, 0.8392, 0.3282], ["Ta", 0.1748, 0.17, 0.6097], ["Ta", 0.8089, 0.0444, 0.6049], ["O", 0.8632, 0.473, 0.5312], ["O", 0.766, 0.8895, 0.6391], ["N", 0.4497, 0.6468, 0.8158], ["O", 0.6495, 0.9858, 0.4083], ["Ta", 0.2253, 0.2882, 0.7291], ["O", 0.6532, 0.7965, 0.5238], ["H", 0.8862, 0.1545, 0.2359], ["H", 0.116, 0.8772, 0.2102], ["H", 0.3688, 0.4711, 0.2098], ["H", 0.2613, 0.0995, 0.1941], ["H", 0.641, 0.92, 0.8979], ["H", 0.0073, 0.4057, 0.8625], ["H", 0.0854, 0.0508, 0.8731], ["H", 0.0979, 0.1846, 0.8526]]}, "structure_after_r2scan": {"lattice_angstrom": [[11.424, 0.0, 0.0], [-5.712, 9.894, 0.0], [0.0, 0.0, 26.688]], "sites_fractional": [["W", 0.1383, 0.7067, 0.0572], ["Se", 0.805, 0.3734, 0.9943], ["Se", 0.8055, 0.3729, 0.1199], ["W", 0.3061, 0.0402, 0.0571], ["Se", 0.9717, 0.7063, 0.9943], ["Se", 0.972, 0.7067, 0.12], ["W", 0.1383, 0.2071, 0.057], ["Se", 0.8058, 0.8732, 0.9947], ["Se", 0.8038, 0.8716, 0.1199], ["W", 0.304, 0.5393, 0.0564], ["Se", 0.9713, 0.2059, 0.9943], ["Se", 0.9718, 0.2069, 0.1197], ["W", 0.4713, 0.8747, 0.0577], ["Se", 0.1373, 0.5399, 0.9941], ["Se", 0.1386, 0.5395, 0.1195], ["W", 0.4722, 0.3732, 0.0565], ["Se", 0.1385, 0.0396, 0.9947], ["Se", 0.1377, 0.0393, 0.1189], ["W", 0.6381, 0.7065, 0.0566], ["Se", 0.3046, 0.372, 0.9939], ["Se", 0.3059, 0.3739, 0.119], ["W", 0.8051, 0.0392, 0.0575], ["Se", 0.4701, 0.7098, 0.9951], ["Se", 0.4707, 0.7056, 0.1192], ["W", 0.639, 0.2068, 0.057], ["Se", 0.3048, 0.8738, 0.9945], ["Se", 0.3048, 0.8731, 0.1201], ["W", 0.8059, 0.5398, 0.0575], ["Se", 0.4721, 0.206, 0.994], ["Se", 0.473, 0.2075, 0.1195], ["W", 0.9708, 0.8719, 0.0571], ["Se", 0.6406, 0.54, 0.9946], ["Se", 0.6379, 0.54, 0.1195], ["W", 0.9714, 0.373, 0.057], ["Se", 0.6387, 0.0397, 0.9947], ["Se", 0.639, 0.0405, 0.1201], ["N", 0.4395, 0.0548, 0.6014], ["N", 0.4314, 0.4878, 0.4851], ["O", 0.3918, 0.6258, 0.5689], ["Ta", 0.2674, 0.73, 0.4564], ["O", 0.1465, 0.9804, 0.6008], ["N", 0.2954, 0.8796, 0.501], ["O", 0.865, 0.8479, 0.7794], ["O", 0.5818, 0.1568, 0.6939], ["O", 0.3407, 0.2085, 0.6581], ["O", 0.4371, 0.8579, 0.8796], ["O", 0.1369, 0.2102, 0.4722], ["O", 0.3876, 0.3882, 0.7985], ["Ta", 0.686, 0.0792, 0.7207], ["O", 0.1869, 0.8953, 0.2371], ["O", 0.2714, 0.6293, 0.7494], ["O", 0.5601, 0.0657, 0.4837], ["Ta", 0.8224, 0.8543, 0.8492], ["O", 0.9987, 0.5981, 0.2348], ["O", 0.6016, 0.4812, 0.3886], ["O", 0.8469, 0.0409, 0.8392], ["O", 0.4974, 0.1661, 0.7919], ["Ta", 0.5194, 0.9873, 0.3589], ["Ta", 0.686, 0.9398, 0.2801], ["Ta", 0.0518, 0.7609, 0.6519], ["O", 0.1147, 0.7352, 0.4253], ["O", 0.8061, 0.0045, 0.7255], ["O", 0.2828, 0.1622, 0.2297], ["Ta", 0.6217, 0.9374, 0.4914], ["O", 0.6572, 0.0798, 0.3084], ["O", 0.6682, 0.0023, 0.5583], ["Ta", 0.4272, 0.6788, 0.8793], ["O", 0.1789, 0.7619, 0.5912], ["O", 0.3753, 0.8915, 0.41], ["O", 0.9995, 0.6133, 0.6848], ["Ta", 0.2892, 0.0745, 0.2897], ["O", 0.4524, 0.788, 0.4848], ["O", 0.7848, 0.1367, 0.6523], ["Ta", 0.786, 0.9053, 0.4012], ["Ta", 0.338, 0.801, 0.7178], ["N", 0.2448, 0.5561, 0.8558], ["Ta", 0.791, 0.1662, 0.8288], ["O", 0.3642, 0.506, 0.2385], ["O", 0.5114, 0.3387, 0.8659], ["O", 0.971, 0.908, 0.8839], ["O", 0.2285, 0.0086, 0.4195], ["Ta", 0.4729, 0.3082, 0.3869], ["O", 0.6658, 0.6813, 0.7118], ["O", 0.2317, 0.8611, 0.6846], ["Ta", 0.0856, 0.8606, 0.3866], ["O", 0.3248, 0.6146, 0.4176], ["N", 0.4782, 0.5546, 0.9075], ["O", 0.4055, 0.2395, 0.3205], ["O", 0.2635, 0.6711, 0.2759], ["O", 0.2923, 0.6683, 0.6554], ["O", 0.3414, 0.3577, 0.4012], ["Ta", 0.8229, 0.8545, 0.7119], ["O", 0.1363, 0.9953, 0.3291], ["Ta", 0.5454, 0.5189, 0.8508], ["N", 0.5947, 0.5555, 0.605], ["Ta", 0.3782, 0.2012, 0.8243], ["Ta", 0.7469, 0.5217, 0.5733], ["O", 0.4542, 0.2551, 0.4589], ["O", 0.5894, 0.3973, 0.6893], ["Ta", 0.319, 0.2918, 0.4973], ["O", 0.8981, 0.6699, 0.6011], ["O", 0.6417, 0.3383, 0.598], ["O", 0.1149, 0.1978, 0.6761], ["O", 0.2578, 0.1443, 0.763], ["O", 0.3426, 0.0462, 0.864], ["Ta", 0.9913, 0.4165, 0.5233], ["O", 0.6308, 0.7337, 0.4191], ["O", 0.8062, 0.2311, 0.7609], ["Ta", 0.2374, 0.6249, 0.5918], ["N", 0.2819, 0.2931, 0.5656], ["O", 0.9251, 0.1072, 0.3948], ["O", 0.6197, 0.01, 0.7891], ["Ta", 0.5496, 0.5257, 0.675], ["Ta", 0.4681, 0.9982, 0.835], ["O", 0.3764, 0.9802, 0.3092], ["Ta", 0.4567, 0.5639, 0.409], ["O", 0.4584, 0.5809, 0.3378], ["O", 0.925, 0.8544, 0.4071], ["Ta", 0.4231, 0.6569, 0.2796], ["O", 0.8272, 0.0456, 0.2352], ["O", 0.5211, 0.8985, 0.7016], ["O", 0.9958, 0.1035, 0.5886], ["O", 0.1635, 0.5929, 0.5086], ["O", 0.5096, 0.1446, 0.3915], ["Ta", 0.1289, 0.72, 0.2699], ["O", 0.9767, 0.86, 0.6846], ["O", 0.1519, 0.3317, 0.7681], ["Ta", 0.5428, 0.6107, 0.5405], ["Ta", 0.2921, 0.5157, 0.7947], ["O", 0.0834, 0.4499, 0.5878], ["O", 0.0031, 0.3667, 0.4524], ["Ta", 0.2828, 0.9578, 0.5648], ["O", 0.7294, 0.6569, 0.8525], ["O", 0.8169, 0.994, 0.4734], ["O", 0.0585, 0.7381, 0.331], ["O", 0.6575, 0.8314, 0.8893], ["O", 0.6885, 0.5668, 0.5168], ["O", 0.9119, 0.2242, 0.5274], ["O", 0.3548, 0.8841, 0.7804], ["O", 0.3096, 0.1019, 0.5169], ["O", 0.9324, 0.3208, 0.8581], ["O", 0.6423, 0.1284, 0.8697], ["O", 0.3703, 0.4533, 0.6982], ["O", 0.7696, 0.8907, 0.331], ["Ta", 0.3955, 0.0514, 0.4584], ["N", 0.571, 0.7873, 0.2417], ["Ta", 0.5104, 0.2114, 0.6434], ["O", 0.182, 0.153, 0.8626], ["Ta", 0.9676, 0.1867, 0.4584], ["O", 0.4974, 0.8279, 0.3284], ["Ta", 0.1728, 0.1576, 0.6134], ["Ta", 0.8101, 0.0399, 0.6036], ["O", 0.8594, 0.4582, 0.5344], ["O", 0.7714, 0.8879, 0.6388], ["N", 0.4833, 0.6428, 0.8153], ["O", 0.6454, 0.9737, 0.4094], ["Ta", 0.245, 0.2755, 0.7271], ["O", 0.6517, 0.7872, 0.5256], ["H", 0.892, 0.1404, 0.2329], ["H", 0.1466, 0.9021, 0.2061], ["H", 0.3537, 0.4243, 0.2243], ["H", 0.2519, 0.1306, 0.1961], ["H", 0.6643, 0.9161, 0.8991], ["H", 0.0169, 0.4047, 0.8617], ["H", 0.1168, 0.0584, 0.8735], ["H", 0.1261, 0.1869, 0.849]]}, "definitions": "The barrier for holes is the channel's valence edge less the insulator's, and that for electrons is the insulator's conduction edge less the channel's. By our own rule, the glass's valence edge passes over one filled level for every 20 anions, which in oxides usually puts it 0.2 to 0.7 eV under the highest, and with nitrogen can put it further. Its conduction edge passes over up to as many empty levels that are spread over fewer than ten atoms.", "run_times": ["r²SCAN and HSE06 on the channel in our DFT code, 2 runs (3 to 12 atoms): 24 to 45 s each on 16 vCPUs (AMD EPYC, Intel Xeon).", "melt, quench and vibrations of the glass with PET-MAD, 6 runs (98 atoms): 808 to 2,066 s each on 4 vCPUs (AMD EPYC, Intel Xeon).", "r²SCAN relaxation of the glass in our DFT code, 6 runs (98 atoms): 106 to 384 s each on 16 vCPUs (AMD EPYC).", "levels of the glass in our DFT code, once with HSE06 and twice with dielectric-dependent PBE0, 6 runs (98 atoms): 179 to 394 s each on 16 vCPUs (AMD EPYC).", "melt and quench of the film with PET-MAD, 16 runs (130 atoms): 721 to 2,483 s each on 4 vCPUs (AMD EPYC, Intel Xeon).", "relaxation of the sheet on the film with PET-MAD and D3, 16 runs (166 atoms): 182 to 641 s each on 4 vCPUs (AMD EPYC, Intel Xeon).", "r²SCAN+rVV10 relaxation of the stack in our DFT code, 16 runs (166 atoms): 84 to 147 s each on 16 vCPUs (AMD EPYC, Intel Xeon)."]}